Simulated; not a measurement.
{"formula": "SrCaAsBr", "space_group": "R3m", "property": "electric field gradients and quadrupole couplings", "method": {"name": "r²SCAN+rVV10", "program": "dft", "known_error": "In our tests on 74 crystals, 83 quadrupole couplings of various elements lay typically 10% from the measured ones, and within 25% four times in five, though small ones can be far off."}, "notes": ["The gradients are for atoms at rest. Vzz is the tensor's principal value of largest size. A coupling is the size of eQVzz/h, for the isotope's tabulated quadrupole moment Q (Stone, IAEA, INDC(NDS)-0833, 2021).", "The remaining notes are on the crystal's structure and ground state.", "The gap in r²SCAN+rVV10 is typically 20 to 30% too narrow, by our tests."], "structure": {"cell": {"a": 4.411, "c": 21.48}, "sites": [["Sr", "3a", 0, 0, 0], ["Ca", "3a", 0, 0, 0.4747], ["As", "3a", 0, 0, 0.7433], ["Br", "3a", 0, 0, 0.2361]], "relaxed_in": "r²SCAN+rVV10", "starting_structure": "a calculated one from the Alexandria database"}, "values": {"sites": {"Sr": {"Vzz_1e21_V_per_m2": 2.7, "asymmetry": 0.0, "isotope": "87Sr", "quadrupole_coupling_size_MHz": 19.9, "highest_NQR_line_MHz": 3.32}, "Ca": {"Vzz_1e21_V_per_m2": 2.29, "asymmetry": 0.0, "isotope": "43Ca", "quadrupole_coupling_size_MHz": 2.26, "highest_NQR_line_MHz": 0.484}, "As": {"Vzz_1e21_V_per_m2": 3.97, "asymmetry": 0.0, "isotope": "75As", "quadrupole_coupling_size_MHz": 29.9, "highest_NQR_line_MHz": 14.9}, "Br": {"Vzz_1e21_V_per_m2": -3.28, "asymmetry": 0.0, "Vzz_axis": "along c", "isotope": "79Br", "quadrupole_coupling_size_MHz": 24.5, "highest_NQR_line_MHz": 12.3}}}, "ground_state": {"method": "r²SCAN+rVV10", "program": "dft", "energy_above_hull_meV_per_atom": 12, "magnetic_order": "none"}, "notes_on_the_results": {"notes": ["By Löwdin's projections, Br's p orbital along the axis of Vzz holds 1.81 electrons, and the two across it 1.82 each on average. These counts move charge from anions to cations, so they compare only between sites with like neighbours, and to about 0.03 electron. In our tests an imbalance of under 0.2 electron followed the gradient poorly."]}, "run_times": {"this_property": ["r²SCAN+rVV10 single point with electric field gradients (4 atoms, 338 k-points): 17 s on 4 vCPUs (Intel Xeon).", "r²SCAN+rVV10 single point (4 atoms, 338 k-points): 20 s on 4 vCPUs (Intel Xeon).", "Together these used 2.5 vCPU-minutes."]}}